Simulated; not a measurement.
{"formula": "Mg2Ni2Ta2O9", "space_group": "P-3c1", "property": "refractive index and optical absorption", "method": {"name": "r²SCAN+U by independent particles, moved to HSE06's gap, without excitons, local fields, phonons or spin–orbit coupling", "program": "dft", "known_error": "We have no test on magnets, and in our tests on 54 other crystals with direct gaps over 1.2 eV, it missed the refractive index measured below the gap by 3% on average."}, "notes": ["In a magnet one shift for all transitions is crude, and those within an ion's own shell, which colour many such crystals, are missing.", "Spin–orbit coupling, which is left out, narrows the band gap by an estimated 0.06 eV, and may move the onsets by as much.", "The onsets share the error of HSE06's gap. In our tests on 44 magnetic insulators of 3d metals, HSE06 missed the measured gap, mostly an edge of absorption, by 0.7 eV on average, and was usually too wide.", "The remaining notes are on the crystal's structure and ground state.", "In our tests on oxides of divalent Mn or Ni, the gap in r²SCAN with a U was mostly too narrow, by up to 1.8 eV.", "r²SCAN+U can choose the wrong magnetic order, or give one to a crystal that really has none."], "caution": "The crystal's structure or ground state is in some doubt; see the notes after the results.", "structure": {"cell": {"a": 5.145, "c": 13.957}, "sites": [["Mg", "4d", "1/3", "2/3", 0.1909], ["Ni", "4d", "1/3", "2/3", 0.4878], ["Ta", "4c", 0, 0, 0.1422], ["O", "6f", 0.2884, 0, 0.25], ["O", "12g", 0.0261, 0.3473, 0.5844]], "relaxed_in": "r²SCAN+U (U = 2.4 eV on Ni)", "starting_structure": "a calculated one from the Materials Project"}, "values": {"refractive_index_at_long_wavelengths": 2.01, "electronic_permittivity": 4.03, "refractive_index_at_589_nm": 2.05, "refractive_index_at_589_nm_by_polarisation": {"across c": 2.06, "along c": 2.01}, "birefringence_at_long_wavelengths": 0.05, "birefringence_at_589_nm": 0.054, "abbe_number": 37, "onset_of_direct_absorption_at_1_per_μm_eV": 5.1, "onset_above_band_gap_eV": 0.01, "onset_of_direct_absorption_at_10_per_μm_eV": 5.47, "direct_absorption_at_589_nm_per_μm": 0, "efficiency_of_an_ideal_solar_cell_0.5_μm_thick_by_direct_absorption_percent": 0.0}, "ground_state": {"method": "r²SCAN+U", "program": "dft", "energy_above_hull_meV_per_atom": 20, "magnetic_order": "antiferromagnetic"}, "notes_on_the_results": {"notes": ["Every transition is moved up by 1.10 eV, which makes the least direct gap 5.09 eV, as in HSE06. That is also its band gap.", "The transition across r²SCAN+U's least direct gap, at K, is weak: its Kane energy 2|p|²/m is 0.22 eV, as a mean over polarisations (0.33 across c and 0.00 along c). The first transition at that point whose mean Kane energy is 1 eV or more lies 1.12 eV higher.", "The polarisations' onsets lie close together: their spread, from where one reaches 1 per μm to where all do, is 0.08 eV.", "Up to 12 eV, the mean ε₂, smoothed by 0.1 eV, has peaks of 4.8 at 7.2 eV and 4.8 at 10.5 eV.", "The remaining notes are on the crystal's structure and ground state.", "In rougher runs, whose k-points may differ, another magnetic order lies only 1.6 meV per Ni above the one that is given, and has a gap in r²SCAN+U that is about 0.4 eV narrower."]}, "run_times": {"this_property": ["HSE06 single point with band energies (30 atoms, 36 k-points, bands at 3 k-points, spin-polarised): 3.8 min on 16 vCPUs (Intel Xeon).", "r²SCAN+U single point with independent-particle optics, 2 runs (30 atoms, 144 k-points, spin-polarised): 3.8 min (1 k-point for the optics, 87 empty bands) and 54 min (116 empty bands, k·p interpolation between the k-points) on 4 vCPUs (Intel Xeon).", "Together these used 4.9 vCPU-hours."]}}